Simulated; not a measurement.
{"formula": "Li7Mg", "space_group": "Fm-3m", "property": "plasma frequency and Fermi velocity", "method": {"name": "r²SCAN", "program": "The DFT code and BoltzTraP2 26.3.1", "known_error": "In our tests on 28 metals, its plasma frequencies missed the measured ones by 13% in the median and were mostly too high, most of all in the magnets Fe and FeSn, at 1.7 and 2.6 times the measured."}, "notes": ["BoltzTraP2 interpolated the bands from 286 irreducible k-points. The sums over the Fermi surface are at 300 K, without spin–orbit coupling. The plasma frequency is Drude's, unscreened. All electrons are taken to have one mean free path λ, which isn't calculated. Correlations that make electrons heavier are left out."], "structure": {"cell": {"a": 8.725}, "sites": [["Li", "4a", 0, 0, 0], ["Li", "24d", 0, 0.25, 0.25], ["Mg", "4b", 0.5, 0.5, 0.5]], "relaxed_in": "r²SCAN", "starting_structure": "a calculated one from the Alexandria database"}, "values": {"plasma_frequency_eV": 6.22, "rms_fermi_velocity_1e5_m_per_s": 8.01, "resistivity_times_mean_free_path_1e-16_ohm_m2": 11.3}, "ground_state": {"method": "r²SCAN", "program": "dft", "energy_above_hull_meV_per_atom": 2, "magnetic_order": "none"}, "notes_on_the_results": {"notes": ["On their own k-mesh, these sums have 0.48 states per eV and atom at the Fermi level."]}, "run_times": {"this_property": ["r²SCAN single point with band energies, 3 runs (8 atoms, 7×7×7 k-mesh): from 4 s (bands at 22 k-points) to 5 s (bands at 56 k-points) on 4 vCPUs, summing to 13 s.", "r²SCAN single point with band energies, 4 runs (8 atoms, 7×7×7 k-mesh): from 3 s to 6 s (both of those: bands at 320 k-points) on 16 vCPUs, summing to 17 s.", "BoltzTraP2, band interpolation and Boltzmann transport, 4 runs (8 atoms): from 9 s (6 bands, 56 irreducible k-points) to 11 s (6 bands, 120 irreducible k-points) on 4 vCPUs (AMD EPYC), summing to 40 s.", "Together these used 8.1 vCPU-minutes."]}}